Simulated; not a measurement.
{"reaction": "[SiO₂(OH)₂]²⁻ + C₄H₆O₆ ⇌ [Si(C₄H₃O₆)(OH)₃]²⁻ + H₂O", "what": "Exchange of hydroxide, oxide or water for C₄H₆O₆, to give Si(IV) with 1 × L-tartrate, at a net charge of −2", "ligand": {"name": "L-tartrate", "as_a_neutral_molecule": "C₄H₆O₆", "SMILES_without_its_movable_protons,_and_with_its_donors_numbered": "[O-:2]C(=[O:3])[C@H]([O-:1])[C@@H]([O-:6])C([O-:4])=[O:5]"}, "about": "An equilibrium in water at 25 °C and infinite dilution, of the sort that decides what wet etches, cleans and polishes dissolve and keep in solution. A complex here has one central atom, and is given in its lowest form found, with whatever number of bound waters that has. Ions and ligands are crossed to fill series, so many of these species would really precipitate, polymerise or react further, or form too slowly to be seen, and none of that is considered.", "series": ["Exchange of hydroxide, oxide or water for C₄H₆O₆, to give M(IV) with 1 × L-tartrate, at a net charge of −2", "Exchange of hydroxide, oxide or water for L, with a charge of 0, to give Si(IV) with 1 × L, at a net charge of −2", "Exchange of hydroxide, oxide or water for C₄H₆O₆, to give Si(IV) with n × L-tartrate, at a net charge of −2", "Exchange of hydroxide, oxide or water for C₄H₆O₆, to give Si(IV) with 1 × L-tartrate, at a net charge of q"], "method": {"solvent": "There are two models of the water, both inside a continuum. The fuller one gives each solute 12 explicit outer waters, beyond any that are bound to its centre. The other has no outer waters. The continuum has no hydrogen bonds, and hydrates small or highly charged ions too weakly, so without outer waters a reaction that neutralises charge is often too favourable by many powers of ten.", "structures": "The learned potential OrbMol-v2, with a cheap continuum and corrections from DFT, searched the number of bound waters, the donors, the protons' places, the shape and the conformation. The lowest forms were then relaxed in B3LYP-D4 by PySCF, in C-PCM water with SMD's radii, with def2-SVP on H to F, def2-TZVP on heavier atoms (less the main groups' f functions), and diffuse functions on N, chalcogens and halogens. They were ranked by their free energy in ωB97M-V, the main method, less 8 kJ/mol for each bound water, which is our estimate of its gain from outer waters. The lowest was given outer waters, as were any close second and any likely form with one or two more bound waters, which may last only among outer ones. The lowest of those was then taken, by that method and the potential's vibrations, or by DFT's own where those were in doubt. It's used in every method. The model with no outer waters uses the form from which that cluster was begun, which needn't be its own lowest. Except under its clusters, a species is described below as it is with no outer waters.", "outer_waters": "The learned potential searched about 250 arrangements of the outer waters on that form, and B3LYP-D4 relaxed the whole of the likeliest cluster in which the solute keeps its protons and ligands. Its vibrations are from one-sided differences of DFT's forces, less the potential's estimate of their anharmonic error. A solute X has the chemical potential of X(H₂O)₁₂, less that of (H₂O)₁₂ at a twelfth of the liquid's concentration. One minimum so stands for the liquid's many arrangements. Bound waters may come off as it relaxes, which leaves more than 12 outer ones, and those further ones are subtracted at water's own chemical potential. The solute's conformation isn't searched again among the waters, so it may keep an inner hydrogen bond that they would really open. A free ligand, or an ion with only water's ligands, usually has the mean of two or three independent searches. Any CCSD(T) value with outer waters is ωB97M-V's, plus what CCSD(T) changes in the reaction without them, in which each proton is for this counted as H₃O⁺ less H₂O. There is none if a species has another form among the waters.", "free_energies": "All methods share the terms for nuclear motion: a rigid rotor with B3LYP-D4's unscaled harmonic vibrations, from differences of its forces, with Grimme's free-rotor entropy for modes under about 100 cm⁻¹. Small imaginary wavenumbers, which waters' nearly free turns often give, count as real. The terms include the spin's multiplicity and the symmetry number, which for a complex and its clusters is that of its donors on the nearest ideal polyhedron, halved if it's chiral and its ligand isn't. A linear complex has the whole molecule's, if that is larger. Other forms, conformers and orbital degeneracy aren't counted. Solutes are at 1 mol/L, and water is the pure liquid.", "energies": "Final energies are single points by PySCF, in the def2-TZVPD basis with density fitting, in SMD's continuum of water at 25 °C, with SMD18's radii for Br and I and at least 2 Å for each metal. Elements past Kr have def2's scalar-relativistic core potentials, and there is no other relativity, no spin–orbit coupling and no counterpoise correction. The second continuum is C-PCM, with 1.2 times the van der Waals radii (1.32 Å for H, and at least 2.4 Å for metals) and no surface tensions. The values in a vacuum are on the same structures. There most ions with two or more negative charges don't bind their last electrons, which only the basis holds in. CCSD(T) is a composite estimate of its basis limit in a vacuum, with ωB97M-V's solvation energy added: Hartree–Fock in quadruple zeta, MP2's correlation extrapolated from triple and quadruple zeta (both by PySCF), and Psi4's DLPNO-CCSD(T) less its local MP2 in triple zeta, with its normal cut-offs, but for a tight one on pairs and looser ones on triples. The bases are jun-cc-pV(n+d)Z for H, B to F and Al to Cl, cc-pwCVnZ for the d block, and aug-cc-pwCVnZ less its highest diffuse shell for the heavier p block, with core potentials from Cu on. The d block's outer cores and the heavier p block's d shells are correlated, and other cores are frozen. On 14 small reactions of ours, the local approximation was 0.014 eV (0.6% of their mean size) from canonical CCSD(T) on average, and at most 0.04 eV (3%), and bound every complex a little too weakly.", "water": "With outer waters, a water molecule's chemical potential is the step from (H₂O)₁₂ to (H₂O)₁₃, by the means of about 16 searches of each. Without them, it's that of one molecule in the continuum, at 55.34 mol/L.", "properties": "Charges, spins and Wiberg's bond orders are of ωB97M-V's orbitals in SMD, in intrinsic atomic orbitals that are built on the free atoms' Hartree–Fock orbitals. The frontier levels are that calculation's too, where the lowest empty one is often a diffuse state, and the dipole is about the centre of mass.", "tests": "Of 464 species that were searched again with twice the starts, 13 came out over 14 kJ/mol lower with outer waters, which is 2.5 powers of ten in a constant, and 13 as much higher. The largest fall was 25 kJ/mol. Of 925 searches of outer waters on ions that had several, 1 ended over 25 kJ/mol above their middle one, or the lower of two. Such a stray is left out, but wouldn't be noticed in a complex with a ligand, which nearly always has only one. In 189 reactions with no outer waters, ωB97M-V/def2-QZVPPD was 2.9 kJ/mol from the main method on average (4.2% of their free energies' mean size). In 189 reactions with no outer waters, ωB97M-V by Psi4 was 0.9 kJ/mol from the main method on average (1.3% of their free energies' mean size).", "runs": "The runs below include those on rival forms, whose warnings needn't apply to the forms that are used."}, "results": [{"model": "with 12 outer waters", "equation": "[SiO₂(OH)₂]²⁻ + C₄H₆O₆ ⇌ [Si(C₄H₃O₆)(OH)₃]²⁻ + H₂O", "known_error": "We found too few measured constants of this sort to check it. As a rough guide, this is the check of our binding constants. Against 553 binding constants that were measured, or follow from measured constants, ωB97M-V's values with 12 outer waters were 2.5 powers of ten off on average (50% of their mean size), with a mean error of +1.8.", "scatter": "Independent searches of one solute's outer waters scatter by about 6 kJ/mol, which here is a standard deviation of about 1.3 in the value.", "log₁₀ K of exchange": {"ωB97M-V": 18.5, "PBE0-D3(BJ)": 15.6, "r²SCAN-D4": 14.3, "CCSD(T)": 18.5}, "agreement": "The 4 methods agree in sign, and span 4.2, or 23% of ωB97M-V's value. They share the structures and the model of the water, whose errors aren't in that spread."}, {"model": "with no outer waters", "equation": "[SiO₂(OH)₂]²⁻ + C₄H₆O₆ ⇌ [Si(C₄H₃O₆)(OH)₃]²⁻ + H₂O", "known_error": "We found too few measured constants of this sort to check it. As a rough guide, this is the check of our binding constants. Against 553 binding constants that were measured, or follow from measured constants, ωB97M-V's values with no outer waters were 9.3 powers of ten off on average (185% of their mean size), with a mean error of +9.3.", "log₁₀ K of exchange": {"ωB97M-V": 30.2, "PBE0-D3(BJ)": 30.4, "r²SCAN-D4": 30.6, "LC-ωPBE-D3(BJ)": 31.1, "CCSD(T)": 30.2}, "agreement": "The 5 methods agree in sign, and span 0.9, or 3% of ωB97M-V's value. They share the structures and the model of the water, whose errors aren't in that spread.", "in_another_continuum": {"ωB97M-V in C-PCM": 36.6}}], "free_energy's_parts_kJ_per_mol": {"ωB97M-V energy in a vacuum": -483.6, "ωB97M-V SMD solvation": 290.3, "B3LYP-D4 nuclear motion, with spin and symmetry": 20.9, "total with no outer waters": -172.3, "ωB97M-V change to the model with outer waters": 66.9, "total with 12 outer waters": -105.5}, "species": [{"species": "[SiO₂(OH)₂]²⁻", "spin": "singlet", "coordination_number": 4, "shape": "tetrahedral", "bonds_to_the_centre": [{"donor": "O", "B3LYP-D4_lengths_Å": [1.593, 1.598], "ωB97M-V_bond_orders": [1.0, 1.0]}, {"donor": "OH", "B3LYP-D4_lengths_Å": [1.719, 1.719], "ωB97M-V_bond_orders": [0.59, 0.59]}], "ωB97M-V_charges_e": {"Si": 1.77, "OH, on average": -0.59, "O, on average": -1.3}, "most_positive_proton": {"on": "O", "ωB97M-V_charge_e": 0.391, "B3LYP-D4_bond_length_Å": 0.967}, "ωB97M-V_levels_eV": {"highest filled": -8.659, "lowest empty": 0.927}, "ωB97M-V_dipole_D": 7.81, "ωB97M-V_SMD_solvation_energy_kJ_per_mol": -1032.9, "CCSD_T1_diagnostic": 0.0175, "B3LYP-D4_zero_point_energy_kJ_per_mol": 88.7, "symmetry_number": 2, "searched": {"relaxations by the learned potential": 264, "constitutions ranked by DFT": 9, "forms that DFT began to relax": 7}, "its_clusters_with_outer_waters": [{"hydrogen_bonds_given_to_the_outer_waters": 2, "hydrogen_bonds_taken_from_them": 8, "ωB97M-V_charge_on_them_e": -0.68, "B3LYP-D4_bonds_to_the_centre_Å": {"O": [1.605, 1.613], "OH": [1.678, 1.679]}, "ωB97M-V_chemical_potential_less_that_with_no_outer_waters_kJ_per_mol": -88.7}, {"hydrogen_bonds_given_to_the_outer_waters": 2, "hydrogen_bonds_taken_from_them": 8, "ωB97M-V_charge_on_them_e": -0.65, "B3LYP-D4_bonds_to_the_centre_Å": {"O": [1.605, 1.615], "OH": [1.678, 1.683]}, "ωB97M-V_chemical_potential_less_that_with_no_outer_waters_kJ_per_mol": -84.2}, {"hydrogen_bonds_given_to_the_outer_waters": 2, "hydrogen_bonds_taken_from_them": 8, "ωB97M-V_charge_on_them_e": -0.67, "B3LYP-D4_bonds_to_the_centre_Å": {"O": [1.61, 1.61], "OH": [1.667, 1.688]}, "ωB97M-V_chemical_potential_less_that_with_no_outer_waters_kJ_per_mol": -87.5}]}, {"species": "C₄H₆O₆", "spin": "singlet", "the_ligands'_movable_protons_are_on": {"carboxyl O": 2, "alcohol O": 2}, "most_positive_proton": {"on": "O", "ωB97M-V_charge_e": 0.438, "B3LYP-D4_bond_length_Å": 0.977}, "ωB97M-V_most_negative_donor's_charge_e": -0.63, "ωB97M-V_levels_eV": {"highest filled": -10.452, "lowest empty": 0.773}, "ωB97M-V_dipole_D": 5.71, "ωB97M-V_SMD_solvation_energy_kJ_per_mol": -78.4, "CCSD_T1_diagnostic": 0.0147, "B3LYP-D4_zero_point_energy_kJ_per_mol": 299.2, "symmetry_number": 1, "searched": {"relaxations by the learned potential": 220, "constitutions ranked by DFT": 1, "forms that DFT began to relax": 5}, "its_clusters_with_outer_waters": [{"hydrogen_bonds_given_to_the_outer_waters": 3, "hydrogen_bonds_taken_from_them": 6, "ωB97M-V_charge_on_them_e": 0.05, "ωB97M-V_chemical_potential_less_that_with_no_outer_waters_kJ_per_mol": 4.9}, {"hydrogen_bonds_given_to_the_outer_waters": 4, "hydrogen_bonds_taken_from_them": 5, "ωB97M-V_charge_on_them_e": 0.13, "ωB97M-V_chemical_potential_less_that_with_no_outer_waters_kJ_per_mol": 5.6}, {"hydrogen_bonds_given_to_the_outer_waters": 3, "hydrogen_bonds_taken_from_them": 4, "ωB97M-V_charge_on_them_e": 0.14, "ωB97M-V_chemical_potential_less_that_with_no_outer_waters_kJ_per_mol": -3.9}]}, {"species": "[Si(C₄H₃O₆)(OH)₃]²⁻", "spin": "singlet", "coordination_number": 5, "shape": "trigonal bipyramidal", "opposite_each_other": ["OH and carboxyl O of C₄H₃O₆"], "bonds_to_the_centre": [{"donor": "alcohol O of C₄H₃O₆", "B3LYP-D4_lengths_Å": [1.68], "ωB97M-V_bond_orders": [0.66]}, {"donor": "carboxyl O of C₄H₃O₆", "B3LYP-D4_lengths_Å": [1.98], "ωB97M-V_bond_orders": [0.36]}, {"donor": "OH", "B3LYP-D4_lengths_Å": [1.674, 1.674, 1.702], "ωB97M-V_bond_orders": [0.69, 0.69, 0.63]}], "ωB97M-V_charges_e": {"Si": 1.87, "C₄H₃O₆": -2.25, "OH, on average": -0.54}, "the_ligands'_movable_protons_are_on": {"alcohol O": 1}, "most_positive_proton": {"on": "O", "ωB97M-V_charge_e": 0.405, "B3LYP-D4_bond_length_Å": 0.968}, "ωB97M-V_levels_eV": {"highest filled": -9.588, "lowest empty": 0.84}, "ωB97M-V_dipole_D": 10.07, "ωB97M-V_SMD_solvation_energy_kJ_per_mol": -790.2, "CCSD_T1_diagnostic": 0.0151, "B3LYP-D4_zero_point_energy_kJ_per_mol": 326.8, "symmetry_number": 1, "searched": {"relaxations by the learned potential": 792, "constitutions ranked by DFT": 79, "forms that DFT began to relax": 10}, "other_forms": [{"form": "[Si(C₄H₃O₆)(OH)₃]²⁻", "spin": "singlet", "shape": "tetrahedral", "donors": {"alcohol O of C₄H₃O₆": 1, "OH": 3}, "the_ligands'_movable_protons_are_on": {"alcohol O": 1}, "free_energy_above_it_with_no_outer_waters_kJ_per_mol": {"ωB97M-V": 12.9, "PBE0-D3(BJ)": 8.1, "r²SCAN-D4": 6.6, "LC-ωPBE-D3(BJ)": 13.8}}], "B3LYP-D4_harmonic_wavenumbers_cm⁻¹": "46 53 73 86 116 145 182 196 227 246 282 320 331 358 367 418 425 428 443 487 505 567 614 629 677 713 723 794 815 831 865 906 908 918 934 940 1014 1098 1156 1216 1272 1322 1348 1360 1396 1428 1612 1685 3057 3066 3582 3814 3817 3835", "B3LYP-D4_atoms_Å": "Si 0.000 0.000 0.000; O 0.406 -1.360 -1.381; C -0.221 -1.185 -2.492; O -0.119 -1.904 -3.490; C -1.133 0.041 -2.449; O -0.959 0.673 -1.203; C -2.600 -0.358 -2.671; O -2.992 -1.365 -1.754; C -3.522 0.878 -2.535; O -4.373 0.826 -1.606; O -3.352 1.820 -3.346; H -0.835 0.720 -3.265; H -2.691 -0.738 -3.703; O -0.434 1.237 1.084; O 1.646 0.301 0.051; O -0.555 -1.261 0.951; H -0.438 -2.137 0.557; H 2.174 -0.287 -0.508; H -3.692 -0.940 -1.216; H -0.011 1.164 1.950", "forms_compared_with_outer_waters": {"about": "Each is from its own search, and as DFT left it. Their free energies are by ωB97M-V and the learned potential's vibrations, and are unsure by about 10 kJ/mol. ", "forms": [{"form": "[Si(C₄H₃O₆)(OH)₃]²⁻", "spin": "singlet", "shape": "trigonal bipyramidal", "donors": {"carboxyl O of C₄H₃O₆": 1, "alcohol O of C₄H₃O₆": 1, "OH": 3}, "the_ligands'_movable_protons_are_on": {"alcohol O": 1}, "free_energy_kJ_per_mol": 0}, {"form": "[Si(C₄H₃O₆)(OH)₃]²⁻", "spin": "singlet", "shape": "tetrahedral", "donors": {"alcohol O of C₄H₃O₆": 1, "OH": 3}, "the_ligands'_movable_protons_are_on": {"alcohol O": 1}, "free_energy_kJ_per_mol": 32}]}, "its_clusters_with_outer_waters": [{"hydrogen_bonds_given_to_the_outer_waters": 3, "hydrogen_bonds_taken_from_them": 11, "ωB97M-V_charge_on_them_e": -0.51, "B3LYP-D4_bonds_to_the_centre_Å": {"alcohol O of C₄H₃O₆": [1.69], "carboxyl O of C₄H₃O₆": [1.899], "OH": [1.671, 1.682, 1.714]}, "ωB97M-V_chemical_potential_less_that_with_no_outer_waters_kJ_per_mol": -26.7}], "the_first_cluster's_B3LYP-D4_atoms_Å": "Si 0.000 0.000 0.000; O 0.610 -1.224 -1.318; C 0.015 -1.181 -2.449; O 0.280 -1.934 -3.398; C -1.042 -0.082 -2.487; O -1.002 0.566 -1.237; C -2.452 -0.627 -2.784; O -2.820 -1.688 -1.930; C -3.446 0.552 -2.747; O -4.258 0.612 -1.789; O -3.350 1.395 -3.682; H -0.772 0.622 -3.292; H -2.440 -1.027 -3.808; O -0.680 1.178 1.043; O 1.584 0.495 0.197; O -0.440 -1.320 0.944; H -0.127 -2.209 0.636; H 2.271 -0.090 -0.204; H -3.004 -1.397 -1.002; H -0.384 1.128 1.962; O -0.744 -1.476 -5.973; H -1.138 -0.575 -5.951; H -0.423 -1.627 -5.058; O -1.712 -4.174 -1.690; H -2.096 -3.274 -1.824; H -2.455 -4.724 -1.402; O -3.431 1.391 0.838; H -2.445 1.378 0.891; H -3.636 1.247 -0.107; O -1.822 1.106 -5.893; H -2.381 1.189 -5.076; H -2.424 1.291 -6.629; O 0.335 -0.911 3.624; H 0.008 -1.134 2.726; H 1.064 -0.278 3.446; O 0.328 -3.846 0.133; H -0.432 -4.018 -0.474; H 1.085 -3.747 -0.480; O -3.215 -1.433 0.783; H -2.249 -1.474 0.966; H -3.440 -0.494 0.957; O 2.304 -3.422 -1.961; H 2.767 -4.109 -2.464; H 1.662 -3.017 -2.586; O -4.916 3.667 -3.668; H -5.447 3.487 -2.865; H -4.335 2.869 -3.710; O 3.571 -1.174 -0.805; H 3.173 -1.986 -1.194; H 4.148 -1.493 -0.095; O -6.125 2.550 -1.350; H -5.444 1.847 -1.515; H -5.861 2.955 -0.511; O 2.328 0.927 2.800; H 2.121 0.806 1.840; H 3.230 0.587 2.905"}], "run_times": ["a search by a learned potential (OrbMol-v2, with a cheap continuum), with single points by B3LYP-D4 in C-PCM water in PySCF, 2 runs (3 to 13 atoms): 18 to 65 s each on 8 vCPUs (AMD EPYC, Intel Xeon).", "relaxation of the likeliest forms by B3LYP-D4 in C-PCM water, in PySCF, 3 runs (3 to 13 atoms): 17 to 113 s each on 4 vCPUs (AMD EPYC).", "a search by a learned potential (OrbMol-v2, with a cheap continuum), with single points and forces by B3LYP-D4 in C-PCM water in PySCF (13 atoms): 115 s on 8 vCPUs (AMD EPYC).", "vibrations by B3LYP-D4 in C-PCM water, in PySCF, 2 runs (3 to 7 atoms): 5 to 53 s each on 4 vCPUs (AMD EPYC).", "def2-TZVPD single points in PySCF, in four functionals in SMD water, and in ωB97M-V also in C-PCM and a vacuum, 9 runs (3 to 20 atoms): 11 to 1,009 s each on 4 vCPUs (AMD EPYC).", "a search for forms with more bound waters by a learned potential (OrbMol-v2, with a cheap continuum), with single points by B3LYP-D4 in C-PCM water in PySCF, 2 runs (13 to 23 atoms): 33 to 69 s each on 8 vCPUs (AMD EPYC, Intel Xeon).", "a search of outer waters by a learned potential (OrbMol-v2, with a cheap continuum), 8 runs (43 to 56 atoms): 627 to 1,247 s each on 32 vCPUs (AMD EPYC, Intel Xeon).", "relaxation with outer waters by B3LYP-D4 in C-PCM water, in PySCF, 8 runs (43 to 56 atoms): 500 to 1,654 s each on 16 vCPUs (AMD EPYC, Intel Xeon).", "vibrations with outer waters by B3LYP-D4 in C-PCM water, in PySCF, 12 runs (43 to 56 atoms): 1,365 to 3,095 s each on 32 vCPUs (AMD EPYC, Intel Xeon).", "def2-TZVPD single points in PySCF, in three functionals in SMD water, 6 runs (43 to 52 atoms): 539 to 1,033 s each on 16 vCPUs (AMD EPYC, Intel Xeon).", "a search by a learned potential (OrbMol-v2, with a cheap continuum), with single points by B3LYP-D4 in C-PCM water in PySCF, 2 runs (16 to 23 atoms): 230 to 350 s each on 16 vCPUs (AMD EPYC, Intel Xeon).", "relaxation of the likeliest forms by B3LYP-D4 in C-PCM water, in PySCF, 3 runs (16 to 23 atoms): 200 to 402 s each on 8 vCPUs (AMD EPYC).", "vibrations by B3LYP-D4 in C-PCM water, in PySCF, 3 runs (16 to 20 atoms): 182 to 563 s each on 16 vCPUs (AMD EPYC, Intel Xeon).", "a search by a learned potential (OrbMol-v2, with a cheap continuum), with single points and forces by B3LYP-D4 in C-PCM water in PySCF, 2 runs (23 to 26 atoms): 400 to 489 s each on 16 vCPUs (Intel Xeon).", "def2-TZVPD single points in PySCF, in three functionals in SMD water, 2 runs (56 atoms): 945 to 979 s each on 32 vCPUs (AMD EPYC)."]}